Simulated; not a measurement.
{"formula": "LaIn2Ge2", "space_group": "P-3m1", "property": "relaxed structure and formation energy", "method": {"name": "r²SCAN", "program": "dft", "known_error": "On alloys and other crystals with few anions or none in our tests, it missed measured formation enthalpies by 0.05 eV per atom and volumes by 1.5% on average. Its competing phases and elements may have used any of our builds. Put on one zero, their energies agreed within 0.13 meV per atom in nine of ten, but about one magnetic run in fifty ended in another state."}, "notes": ["A learned potential took the relaxation's first steps, and DFT finished it. No distortion of lower symmetry was looked for, except any that an order of spins or orbitals brings, so the crystal may be unstable against one.", "The hull is built from a list of measured and predicted phases of these elements, in the same method. Most of those were relaxed by a learned potential and then loosely by DFT, which in a few left the potential's cell as it was.", "The states at the Fermi level are averaged over about 0.1 eV.", "The formation energy is relative to double hcp La, tetragonal In and diamond Ge.", "Our list of phases has no other structure of this formula, so none was compared."], "structure": {"cell": {"a": 4.645, "c": 6.994}, "sites": [["La", "1a", 0, 0, 0], ["In", "2d", "1/3", "2/3", 0.3518], ["Ge", "2d", "1/3", "2/3", 0.7499]], "relaxed_in": "r²SCAN", "before_relaxation": {"source": "a calculated one from the Alexandria database", "space_group": "P-3m1", "cell": {"a": 4.677, "c": 7.001}, "sites": [["La", "1a", 0, 0, 0], ["In", "2d", "1/3", "2/3", 0.3502], ["Ge", "2d", "1/3", "2/3", 0.7563]]}}, "values": {"formation_energy_eV_per_atom": -0.464, "energy_above_hull_meV_per_atom": 8, "cohesive_energy_eV_per_atom": 3.76, "band_gap_eV": 0.0, "states_at_fermi_level_per_eV_per_atom": 0.37, "unenhanced_sommerfeld_coefficient_mJ_per_K2_per_mol_of_atoms": 0.88, "density_g_per_cm3": 6.53, "volume_Å3_per_atom": 26.13, "magnetic_order": "none", "dimensions_of_bonding": 3, "is_polar": false, "nearest_neighbours_Å": {"In–Ge": 2.77, "La–Ge": 3.2}, "neighbours": {"La": "6 Ge at 3.20 Å and 6 In at 3.64 Å", "In": "4 Ge (3 at 2.77 and 1 at 2.78 Å), 3 In at 3.39 Å and 3 La at 3.64 Å", "Ge": "4 In (3 at 2.77 and 1 at 2.78 Å) and 3 La at 3.20 Å"}, "lowest_mixture_of_other_formulas": [{"formula": "LaIn3", "space_group": "P6_3/mmc", "share_of_atoms": 0.533, "formation_energy_eV_per_atom": -0.598, "structure_is_by_analogy": true}, {"formula": "Ge", "share_of_atoms": 0.278}, {"formula": "La6Ge11", "space_group": "P2_1/c", "share_of_atoms": 0.189, "formation_energy_eV_per_atom": -0.808, "structure_is_from": "the Materials Project"}], "energy_above_that_mixture_meV_per_atom": 8}, "notes_on_the_results": {"notes": ["The relaxed crystal is itself among the listed phases, one built by analogy with a form of LaAl₂Ge₂.", "No lower state came from starting with parallel or opposed spins."]}, "run_times": {"relaxation_and_ground_state": ["The learned potential PET-MAD, first guess at the structure, which DFT may not use (5 atoms): 13 s on 4 vCPUs (AMD EPYC).", "r²SCAN single point, 6 runs: from 6 s (5 atoms, 288 k-points, light settings) to 15 s (10 atoms, 144 k-points, spin-polarised, light settings) on 4 vCPUs (AMD EPYC), summing to 59 s.", "r²SCAN single point, 2 runs (10 atoms, 144 k-points, spin-polarised, light settings): 8 to 11 s each on 16 vCPUs (AMD EPYC).", "r²SCAN relaxation (5 atoms, 320 k-points, 5 steps): 12 s on 4 vCPUs (AMD EPYC).", "r²SCAN relaxation (5 atoms, 756 k-points, 4 steps): 5 s on 16 vCPUs (AMD EPYC).", "r²SCAN single point with band energies (5 atoms, 450 k-points, bands at 198 k-points): 19 s on 4 vCPUs (AMD EPYC).", "Together these used 13 vCPU-minutes."]}}